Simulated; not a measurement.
{"material": "amorphous SiO₂/largely crystalline HfO₂ with an oxide layer of 75% Ge and 25% Ti", "family": "dipole layers between amorphous silica and largely crystalline hafnia", "design": {"dopant": "Ge", "codopant": "Ti", "share": 25}, "added_cations_1e14_per_cm2": {"Ge": 5.44, "Ti": 1.81}, "method": "Learned potentials made this structure. NEP89 quenched the two films, and PET-MAD relaxed them, and then, with every mass set to 25 u, melted the middle of the stack at 5000 K, held it at 3200 K for 4.5 ps, cooled it to 1400 K in 9 ps and then to 100 K, and relaxed it. r²SCAN at 500 eV (PAW, Γ point, dipole correction) then relaxed it for up to 12 steps, towards 0.12 eV/Å. Atoms tagged 0 stayed where the potentials put them, and those tagged 2 moved as one body. The undoped stacks' and crystalline oxides' values were calculated beforehand in the DFT code, with the same PAW files. A threshold shift is the vacuum step of a blank, which is the same stack with a layer of HfO₂, less this stack's.", "check_against_measurements": "This method missed its check: for six elements, differences between mean shifts were 0.32 V off, where 0.25 was allowed and predicting no change gives 0.44. That supports a large change's direction, and not its size. The other quantities are unchecked. No measured shift was compared for Ge. Measured with Ti alone, in other stacks: about +0.25 V for 1 nm of its oxide (Maeng et al., Applied Physics Letters 96, 082905, 2010).", "limits": "There is no silicon channel, gate metal or fixed charge, and the layer was put at the interface by hand. The potentials have no explicit long-range electrostatics. PET-MAD's energies favour large dipoles more than r²SCAN's do, so it probably exaggerates differences between layers. The slab's free faces can set its gap. The melt's height is fixed by an assumed volume for each oxide, which the added thickness mostly repeats.", "note": "This is one small glass. Its step scatters from glass to glass by 0.6 to 1.2 V, depending on the layer, so only the mean of many is a prediction. A state's shares are as the DFT code divides it among the atoms, and another division would give other shares.", "zero_of_the_shifts": "The blank only adds HfO₂ to HfO₂, which should shift nothing, yet its vacuum step lies 0.26 ± 0.05 V from that of the stack with no layer, for an unknown cause. So the zero of these shifts is unsure by about that much, and those from the blank were mostly more negative than the measured ones. This layer's mean shift is negative from the blank and positive from the stack with no layer, so the calculation doesn't show which way it moves a threshold.", "threshold_shift_of_all_cells_V": {"mean": -0.03, "standard_error": 0.064, "cells": 124, "mean_from_the_stack_with_no_layer": 0.237}, "r2SCAN": {"vacuum_step_hafnia_less_silica_eV": -2.187, "slab_gap_eV": 3.416, "highest_filled_state_shares": {"O": 0.96, "Si": 0.03, "Hf": 0.0, "Ge": 0.0, "Ti": 0.01}, "lowest_empty_state_shares": {"O": 0.2, "Si": 0.0, "Hf": 0.02, "Ge": 0.02, "Ti": 0.76}, "threshold_shift_V": 0.92, "largest_force_left_eV_per_angstrom": 0.105, "dopants": {"Ge": {"effective_coordination_number": 4.34, "oxygen_bond_angstrom": 1.779, "share_of_its_oxygens_on_Si": 0.36, "share_of_its_oxygens_on_Hf": 0.48}, "Ti": {"effective_coordination_number": 5.39, "oxygen_bond_angstrom": 1.952, "share_of_its_oxygens_on_Si": 0.3, "share_of_its_oxygens_on_Hf": 0.4}}, "Si_O_Si_bridges": 41, "oxygens_on_one_Si": 14, "O_O_bonds": 0}, "structure_from_the_learned_potentials": {"cell_angstrom": [10.5, 10.5, 29.0], "elements": "O O Si O O O O O O Si Si O Si Si Si O O O Si O O O Si O O O Si Si O O Si O O O Si O Si O O Si O O O O O Si O Si O Si Si O O Si Si Si O O O O O Si O O O O Si Si O O O O Hf O O Hf Hf O O Hf O O O Hf O O O O O O O O O Hf O O O Hf Hf O O Hf O Hf O O Hf O Hf O Hf O O O Hf O Hf Hf O O O O O Hf Hf O Hf Hf Hf Hf O O O O O O Hf O O O O Hf O O O O Ge Ge Ge Ge O O O Ti Ge O O O O O Ge O O O O O Ti O", "tags": "011110111000001011111011111000010110111000100010011000110110111011010101211221211111222112112222112221111222212121111222221121121111112211222222111111111111111111111111", "positions_angstrom": [[4.499, 5.243, 8.003], [2.074, 2.279, 9.393], [4.38, 3.157, 11.596], [4.372, 8.48, 11.845], [1.824, 8.219, 11.141], [5.368, 9.921, 7.833], [2.817, 6.352, 12.692], [9.873, 9.318, 11.252], [9.288, 2.688, 12.267], [0.792, 3.009, 8.654], [7.914, 2.068, 6.379], [8.447, 5.785, 8.513], [2.76, 0.124, 5.639], [0.438, 2.083, 5.869], [9.005, 3.328, 10.806], [2.792, 8.955, 5.226], [1.796, 3.602, 14.164], [9.11, 7.719, 13.112], [9.131, 7.628, 14.722], [8.414, 4.801, 11.007], [7.124, 8.841, 11.654], [0.823, 3.657, 5.484], [3.182, 7.412, 11.488], [5.914, 0.887, 9.837], [8.608, 7.247, 10.488], [7.893, 2.47, 10.006], [2.656, 1.004, 10.227], [3.788, 9.513, 8.027], [1.086, 4.467, 7.935], [6.609, 2.054, 5.374], [2.963, 7.455, 6.056], [6.228, 5.927, 9.942], [4.731, 3.863, 5.749], [5.947, 2.816, 11.718], [4.685, 5.494, 9.6], [4.02, 1.155, 5.221], [2.021, 2.273, 15.046], [7.078, 4.872, 18.366], [7.153, 4.793, 14.346], [8.201, 5.135, 7.056], [9.337, 1.757, 5.626], [6.716, 5.608, 6.487], [1.411, 0.362, 11.044], [8.079, 3.522, 7.084], [2.84, 0.066, 7.258], [6.01, 0.874, 8.249], [4.23, 4.128, 10.312], [5.057, 2.26, 5.907], [9.622, 5.495, 6.286], [8.448, 1.528, 13.063], [6.77, 1.725, 10.889], [3.342, 8.028, 7.534], [1.396, 0.926, 5.179], [5.08, 5.308, 6.474], [0.936, 9.463, 11.68], [7.854, 5.931, 10.002], [7.493, 1.018, 7.57], [3.407, 1.435, 14.785], [3.357, 0.432, 17.986], [1.676, 6.366, 6.073], [3.688, 6.645, 10.148], [5.834, 8.451, 12.532], [10.252, 3.303, 9.814], [4.261, 6.503, 5.676], [3.389, 10.185, 9.521], [7.602, 2.05, 14.304], [0.707, 5.04, 6.423], [8.668, 8.323, 11.666], [0.707, 1.94, 7.451], [9.344, 0.309, 13.52], [5.08, 1.998, 7.52], [3.62, 1.75, 11.321], [9.06, 4.72, 22.282], [5.496, 10.248, 19.912], [1.181, 9.481, 13.304], [3.808, 2.133, 23.388], [7.308, 2.134, 23.39], [10.085, 6.426, 15.247], [5.557, 6.082, 23.763], [2.125, 9.286, 18.387], [2.16, 2.384, 19.833], [2.126, 10.337, 20.181], [9.159, 4.991, 19.948], [9.099, 8.967, 18.594], [0.304, 8.856, 22.006], [9.061, 3.278, 23.812], [3.808, 8.856, 22.003], [5.739, 3.035, 16.021], [6.017, 6.92, 13.03], [3.812, 6.134, 21.804], [10.236, 7.438, 17.906], [0.291, 10.248, 18.25], [7.302, 8.854, 22.005], [9.053, 9.968, 22.289], [7.306, 6.136, 21.804], [9.054, 0.834, 23.762], [4.264, 2.973, 18.329], [0.275, 6.374, 19.657], [5.556, 9.972, 22.292], [7.313, 3.605, 21.996], [2.057, 3.275, 23.806], [0.352, 1.26, 19.681], [5.65, 2.298, 20.253], [4.363, 1.747, 16.485], [9.02, 2.19, 19.868], [0.309, 6.136, 21.803], [5.561, 4.722, 22.281], [5.557, 0.837, 23.768], [0.305, 7.379, 23.392], [9.093, 7.563, 20.108], [3.807, 7.38, 23.392], [7.494, 7.713, 18.143], [9.052, 8.524, 23.817], [5.38, 4.978, 20.135], [8.908, 3.593, 18.338], [1.922, 7.661, 19.703], [7.34, 6.402, 19.691], [0.307, 2.132, 23.386], [2.056, 6.08, 23.759], [3.811, 3.604, 21.994], [2.056, 0.833, 23.759], [0.304, 0.885, 21.803], [0.673, 5.253, 17.81], [7.316, 1.014, 19.722], [7.303, 7.38, 23.393], [2.04, 5.078, 20.103], [2.156, 3.849, 18.333], [2.056, 9.967, 22.287], [5.866, 8.895, 18.203], [3.734, 6.572, 19.655], [9.798, 9.005, 15.418], [9.068, 10.233, 20.206], [4.603, 5.854, 15.082], [5.614, 7.501, 19.786], [3.814, 0.885, 21.805], [2.056, 8.523, 23.815], [3.854, 1.278, 19.78], [0.314, 2.803, 18.291], [7.304, 0.886, 21.806], [0.309, 3.605, 21.992], [5.554, 8.526, 23.821], [2.06, 4.719, 22.281], [9.057, 6.082, 23.761], [5.559, 3.28, 23.807], [7.48, 0.819, 11.984], [0.815, 1.173, 15.229], [5.024, 9.24, 15.242], [0.734, 6.561, 16.541], [6.32, 6.278, 14.621], [5.837, 3.631, 18.992], [3.885, 8.195, 18.162], [5.39, 10.449, 16.453], [4.051, 3.954, 12.955], [3.029, 5.068, 13.955], [7.314, 3.388, 15.357], [3.489, 5.613, 17.934], [7.096, 2.461, 18.292], [7.624, 7.349, 15.225], [8.698, 3.578, 16.379], [3.454, 8.55, 15.087], [0.147, 10.25, 14.469], [2.212, 5.91, 15.58], [5.507, 7.856, 16.328], [2.466, 2.832, 16.555], [5.879, 9.516, 13.778], [1.831, 7.953, 16.81], [3.584, 7.092, 16.344], [7.504, 10.206, 18.167]]}, "structure_after_r2SCAN": {"cell_angstrom": [10.5, 10.5, 29.0], "elements": "O O Si O O O O O O Si Si O Si Si Si O O O Si O O O Si O O O Si Si O O Si O O O Si O Si O O Si O O O O O Si O Si O Si Si O O Si Si Si O O O O O Si O O O O Si Si O O O O Hf O O Hf Hf O O Hf O O O Hf O O O O O O O O O Hf O O O Hf Hf O O Hf O Hf O O Hf O Hf O Hf O O O Hf O Hf Hf O O O O O Hf Hf O Hf Hf Hf Hf O O O O O O Hf O O O O Hf O O O O Ge Ge Ge Ge O O O Ti Ge O O O O O Ge O O O O O Ti O", "tags": "011110111000001011111011111000010110111000100010011000110110111011010101211221211111222112112222112221111222212121111222221121121111112211222222111111111111111111111111", "positions_angstrom": [[4.499, 5.243, 8.003], [2.046, 2.244, 9.41], [4.321, 3.078, 11.587], [4.397, 8.329, 11.965], [1.829, 8.14, 11.255], [5.368, 9.921, 7.833], [2.803, 6.286, 12.842], [9.835, 9.212, 11.454], [9.368, 2.657, 12.263], [0.792, 3.009, 8.654], [7.914, 2.068, 6.379], [8.447, 5.785, 8.513], [2.76, 0.124, 5.639], [0.438, 2.083, 5.869], [9.027, 3.319, 10.821], [2.792, 8.955, 5.226], [1.888, 3.407, 14.407], [9.187, 7.484, 13.234], [9.158, 7.559, 14.856], [8.45, 4.801, 11.012], [7.133, 8.753, 12.099], [0.823, 3.657, 5.484], [3.174, 7.299, 11.6], [5.952, 0.863, 9.845], [8.435, 7.266, 10.577], [7.882, 2.468, 10.069], [2.603, 0.945, 10.223], [3.788, 9.513, 8.027], [1.086, 4.467, 7.935], [6.609, 2.054, 5.374], [2.963, 7.455, 6.056], [6.208, 5.814, 9.961], [4.731, 3.863, 5.749], [5.885, 2.746, 11.747], [4.659, 5.419, 9.614], [4.02, 1.155, 5.221], [2.093, 2.1, 15.296], [7.062, 4.661, 18.662], [7.151, 4.948, 15.1], [8.201, 5.135, 7.056], [9.337, 1.757, 5.626], [6.716, 5.608, 6.487], [1.336, 0.259, 10.971], [8.079, 3.522, 7.084], [2.84, 0.066, 7.258], [6.01, 0.874, 8.249], [4.204, 4.025, 10.281], [5.057, 2.26, 5.907], [9.622, 5.495, 6.286], [8.475, 1.588, 13.126], [6.772, 1.691, 10.938], [3.342, 8.028, 7.534], [1.396, 0.926, 5.179], [5.08, 5.308, 6.474], [0.929, 9.401, 11.732], [7.83, 5.904, 10.006], [7.493, 1.018, 7.57], [3.481, 1.239, 15.082], [3.369, 0.217, 18.288], [1.676, 6.366, 6.073], [3.666, 6.537, 10.248], [5.759, 8.356, 12.83], [10.243, 3.304, 9.798], [4.261, 6.503, 5.676], [3.38, 10.148, 9.527], [7.605, 2.325, 14.242], [0.707, 5.04, 6.423], [8.643, 8.195, 11.866], [0.707, 1.94, 7.451], [9.304, 0.398, 13.777], [5.08, 1.998, 7.52], [3.544, 1.674, 11.351], [9.032, 4.505, 22.573], [5.478, 10.021, 20.21], [1.225, 9.57, 13.333], [3.781, 1.918, 23.678], [7.281, 1.919, 23.68], [9.938, 6.283, 15.501], [5.53, 5.868, 24.054], [2.136, 9.056, 18.65], [2.138, 2.169, 20.118], [2.115, 10.115, 20.461], [9.136, 4.777, 20.245], [9.051, 8.744, 18.879], [0.277, 8.642, 22.297], [9.033, 3.063, 24.102], [3.78, 8.641, 22.294], [5.82, 2.722, 16.286], [5.858, 6.877, 13.48], [3.784, 5.919, 22.095], [10.071, 7.142, 18.176], [0.273, 9.968, 18.553], [7.275, 8.64, 22.296], [9.025, 9.754, 22.58], [7.278, 5.921, 22.095], [9.026, 0.619, 24.053], [4.265, 2.759, 18.617], [0.237, 6.156, 19.934], [5.528, 9.758, 22.583], [7.285, 3.391, 22.287], [2.03, 3.061, 24.096], [0.341, 1.006, 19.96], [5.629, 2.082, 20.568], [4.395, 1.516, 16.786], [9.02, 1.974, 20.156], [0.281, 5.922, 22.094], [5.533, 4.507, 22.572], [5.529, 0.622, 24.059], [0.277, 7.164, 23.683], [9.052, 7.358, 20.407], [3.779, 7.165, 23.683], [7.404, 7.517, 18.436], [9.025, 8.309, 24.108], [5.341, 4.757, 20.422], [8.915, 3.368, 18.622], [1.891, 7.445, 19.982], [7.301, 6.195, 19.979], [0.279, 1.918, 23.677], [2.028, 5.866, 24.05], [3.783, 3.39, 22.285], [2.029, 0.619, 24.05], [0.277, 0.67, 22.094], [0.595, 4.997, 18.091], [7.316, 0.813, 20.026], [7.275, 7.165, 23.684], [2.01, 4.861, 20.378], [2.112, 3.612, 18.594], [2.028, 9.753, 22.578], [5.81, 8.719, 18.543], [3.691, 6.347, 19.925], [9.964, 8.886, 15.456], [9.052, 10.019, 20.499], [4.406, 5.611, 15.271], [5.563, 7.28, 20.106], [3.786, 0.67, 22.096], [2.028, 8.308, 24.106], [3.827, 1.08, 20.081], [0.303, 2.524, 18.56], [7.276, 0.671, 22.097], [0.281, 3.391, 22.283], [5.526, 8.312, 24.112], [2.032, 4.505, 22.572], [9.029, 5.868, 24.052], [5.531, 3.065, 24.098], [7.507, 0.829, 12.068], [0.889, 1.009, 15.458], [4.865, 9.046, 15.512], [0.584, 6.32, 16.798], [6.248, 6.407, 15.122], [5.828, 3.413, 19.293], [3.886, 7.956, 18.407], [5.355, 10.134, 16.793], [3.96, 3.88, 12.944], [3.039, 4.941, 14.072], [7.326, 3.308, 15.629], [3.426, 5.394, 18.191], [7.087, 2.253, 18.612], [7.642, 7.578, 15.37], [8.709, 3.275, 16.674], [3.278, 8.404, 15.534], [0.172, 10.212, 14.543], [2.041, 5.717, 15.794], [5.448, 7.497, 16.435], [2.499, 2.624, 16.834], [5.601, 9.474, 14.031], [1.73, 7.627, 17.217], [3.422, 6.756, 16.581], [7.478, 10.012, 18.476]]}, "run_times": ["melt and quench of 2 cells with the learned potential PET-MAD, 64 runs (168 atoms): 2,478 to 6,967 s each on 4 vCPUs (AMD EPYC, Intel Xeon).", "r²SCAN relaxation, 127 runs (168 atoms): 91 to 1,007 s each on 16 vCPUs (AMD EPYC, Intel Xeon).", "HSE06 single point, 4 runs (168 atoms): 656 to 1,028 s each on 16 vCPUs (AMD EPYC, Intel Xeon)."]}